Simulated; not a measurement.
{"formula": "KSb(PO4)2", "space_group": "R-3", "property": "pair of antisites", "of": {"defect": "K and Sb on each other's sites", "charge": 0}, "method": {"name": "r²SCAN supercell, relaxed in a fixed cell", "program": "dft", "known_error": "It wasn't checked against measurement; in our tests larger cells changed it by up to 0.52 eV, and may change it by more where the two atoms aren't neighbours or leave their sites."}, "notes": ["Two nearby atoms of unlike elements, from among K and Sb, were exchanged in a supercell of 84 atoms that repeats every 11.2 Å, and all atoms were relaxed in the fixed cell.", "Only the neutral defect was calculated, though in a crystal with a gap a charged one may cost less.", "The values leave out spin–orbit coupling.", "The remaining notes are on the crystal's structure and ground state.", "The gap in r²SCAN is typically 20 to 30% too narrow, by our tests."], "values": {"energy_to_exchange_two_nearby_atoms_eV": 6.62}, "structure": {"cell": {"a": 4.784, "c": 25.423}, "sites": [["K", "3a", 0, 0, 0], ["Sb", "3b", 0, 0, 0.5], ["P", "6c", 0, 0, 0.2355], ["O", "6c", 0, 0, 0.2936], ["O", "18f", 0.017, 0.3787, 0.8792]], "relaxed_in": "r²SCAN", "starting_structure": "a calculated one from the Materials Project"}, "ground_state": {"method": "r²SCAN", "program": "dft", "energy_above_hull_meV_per_atom": 0, "magnetic_order": "none"}, "notes_on_the_results": {"notes": ["The pair is K–Sb (5.06 Å), whose exchange takes 6.62 eV.", "The mean distance to the atoms that were nearest to each site goes from 2.94 to 2.87 Å with Sb on K's site (6 O, which end at 2.06 to 3.88 Å) and from 1.96 to 2.84 Å with K on Sb's site (6 O, which end at 2.51 to 3.19 Å). Those atoms are each site's nearest before the swap, and needn't be so afterwards. The distances that shorten by 0.4 Å or more, to under 3.6 Å, are 1 K–O from 2.94 to 2.50 Å, 1 K–O from 3.55 to 2.68 Å, 3 O–Sb from 2.94 to 2.08 Å, 3 K–O from 4.24 to 2.83 Å, 3 K–O from 3.55 to 2.82 Å, 1 K–O from 3.43 to 2.92 Å and 30 more, which may include new bonds. In all, 1 Sb, 1 K, 1 P and 12 O move by 0.7 to 2.0 Å.", "It has a moment of 2.00 μB. The crystal's gap in r²SCAN is 4.08 eV, and the swap leaves 5.0 electrons in it, about 0.5 eV above the valence band (from 0.3 to 0.8 eV in this cell), and 2.0 empty states in it, about 0.7 eV above the valence band. Further filled levels lie up to about 0.1 eV above the valence band.", "A learned potential (PET-OMat) gave DFT its first guess, and found no other low minimum by pushing the atoms around this pair, leaving aside any in which it goes back."]}, "run_times": {"this_property": ["The learned potential PET-OMat, relaxations of a supercell with an antisite pair (84 atoms, 1 defect position): 4.2 min on 16 vCPUs (AMD EPYC).", "r²SCAN relaxation in a fixed cell, 3 runs (84 atoms, 9 k-points): from 58 s (11 steps) to 2.8 min (spin-polarised, 15 steps) on 16 vCPUs (AMD EPYC), summing to 4.9 min.", "r²SCAN single point, 5 runs (84 atoms, spin-polarised): from 45 s (9 k-points) to 2.3 min (3×3×3 k-mesh) on 16 vCPUs (AMD EPYC), summing to 6.1 min.", "r²SCAN single point, 2 runs (12 atoms): 5 s (63 k-points) and 7 s (189 k-points) on 4 vCPUs (AMD EPYC).", "Together these used 4.1 vCPU-hours.", "Its runs, timed or not, include those on the perfect crystal."]}}